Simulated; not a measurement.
{"formula": "LaNiAuSi2", "space_group": "I-4m2", "property": "orbital make-up of the electronic states", "method": {"name": "r²SCAN, with Löwdin's projections of the states", "program": "our DFT code", "known_error": "In our tests on 61 crystals, our DFT code and VASP agreed within 0.05 eV on a centre and 1 point on a share nine times in ten, but another choice of orbitals often changes a share by 10 to 60% of itself, and typically moves a centre by 0.1 eV, or by 0.3 for an early metal's d and 0.7 for a metal's p."}, "notes": ["Our DFT code projects the states on free atoms' orbitals, made orthogonal by Löwdin's method, and our own script averages over energy, so counts and shares are approximate.", "A shell's centre is the mean energy of the middle 80% of its filled states, over all its element's atoms, and its marks are the means around their 10% and 90% points. Its count includes its share of the bonds, so a formally empty shell has one too.", "Energies are from the Fermi level, and states are counted down to −12 eV, or −17 for La 5d and Si 3p. A shell may have gaps between its marks, so its centre is a mean and needn't be a level. Weight in a distant band can pull a mark far out, and the centre too.", "Densities of states are of both spins, and are converged to about 5%, except beside narrow peaks and in dips. Those at the Fermi level are averaged over about 0.1 eV, so beside a steep edge they take in its tail.", "The rest of the states lies in shells that aren't named, such as most elements' outer s, or in no orbital, as between the atoms. Most metals' empty p shells aren't projected on, so their neighbours' counts and shares take in part of that weight.", "The d shell of La is wide enough to take in part of the neighbours' states, so its weight in the filled states and at the Fermi level can be too high.", "The f shell of La is empty in the free atom, so its count is mixed in from other states, and its weight in the filled states and at the Fermi level depends much on the projection.", "These states are calculated without spin–orbit coupling, which would split Au 5d."], "values": {"filled_shells": {"La 5d": {"electrons_per_atom": 2.3, "centre_eV": -2.84, "lower_mark_eV": -8.3, "upper_mark_eV": -0.4}, "La 4f": {"electrons_per_atom": 0.2, "centre_eV": -2.18, "lower_mark_eV": -6.3, "upper_mark_eV": -0.2}, "Ni 3d": {"electrons_per_atom": 8.9, "centre_eV": -1.66, "lower_mark_eV": -2.8, "upper_mark_eV": -0.6}, "Au 5d": {"electrons_per_atom": 9.5, "centre_eV": -5.87, "lower_mark_eV": -7.1, "upper_mark_eV": -3.6}, "Si 3p": {"electrons_per_atom": 3.0, "centre_eV": -3.58, "lower_mark_eV": -7.3, "upper_mark_eV": -0.8}}, "states_at_the_fermi_level_per_eV_per_atom": 0.43, "mean_states_per_eV_per_atom_in_ranges_from_the_fermi_level": {"−1.5 to 0 eV": 0.83, "−0.3 to 0 eV": 0.48, "0 to 0.3 eV": 0.4, "0 to 1.5 eV": 0.29}, "shares_at_the_fermi_level_percent": {"Ni 3d": 30, "Si 3p": 25, "La 5d": 22, "Au 5d": 5, "La 4f": 4, "the rest": 13}, "states_at_the_fermi_level_per_eV_per_atom_of_its_element": {"La 5d": 0.48, "La 4f": 0.082, "Ni 3d": 0.65, "Au 5d": 0.11, "Si 3p": 0.27}}, "structure": {"cell": {"a": 4.228, "c": 10.012}, "sites": [["La", "2a", 0, 0, 0], ["Ni", "2c", 0, 0.5, 0.25], ["Au", "2d", 0, 0.5, 0.75], ["Si", "4e", 0, 0, 0.3787]], "relaxed_in": "r²SCAN", "starting_structure": "a calculated one from the Open Quantum Materials Database"}, "ground_state": {"method": "r²SCAN", "program": "our DFT code", "energy_above_hull_meV_per_atom": 63, "magnetic_order": "none"}, "notes_on_the_results": {"notes": ["Within 1.5 eV of the Fermi level the density of states, per eV and atom and averaged over about 0.1 eV, is highest (1.25) at −0.65 eV. It stays above half of that from −2.83 to −0.28 eV, which reaches beyond those 1.5 eV. Within 1.5 eV of the Fermi level it is lowest (0.19) at +0.95 eV."]}, "run_times": {"this_property": ["Our DFT code, r²SCAN single point with density of states (5 atoms, 9×9×9 k-mesh, 17×17×17 k-mesh for the density of states): 53 s on 4 vCPUs (AMD EPYC)."]}}